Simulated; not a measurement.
{"formula": "Ti6MnFe5", "space_group": "Cmmm", "property": "Bader charges", "method": {"name": "r²SCAN, with Bader's analysis of the density", "program": "our DFT code", "known_error": "In our tests on over 100 crystals, our DFT code's and VASP's mean charges of an element differed by 0.01 e in the median, and by about 0.3 e at most, in perchlorates, where our DFT code's match a calculation with all the electrons."}, "notes": ["Sites are numbered by element in the order of the structure's list, and are given only where an element's atoms differ by 0.05 e or more.", "A Bader charge is not an oxidation state: in a salt it's usually smaller, and in an alloy it also counts how the atoms share the space.", "Our own script averages the atoms' charges, and gives any maximum of the density on a bond between two like atoms of a non-metal or metalloid to those atoms.", "Electrons between the atoms, as in an electride, count as an atom's unless the density has a maximum there."], "structure": {"cell": {"a": 4.158, "b": 12.472, "c": 5.882}, "sites": [["Ti", "4k", 0, 0, 0.2485], ["Ti", "8n", 0, 0.334, 0.2492], ["Mn", "2b", 0.5, 0, 0], ["Fe", "2c", 0.5, 0, 0.5], ["Fe", "4i", 0, 0.1676, 0], ["Fe", "4j", 0, 0.1669, 0.5]], "relaxed_in": "r²SCAN", "starting_structure": "a calculated one from the Alexandria database"}, "values": {"mean_charges_e": {"Ti": 1.28, "Mn": -1.06, "Fe": -1.32}, "charges_of_unlike_sites_e": {"Fe1": -1.33, "Fe2": -1.35, "Fe3": -1.28}, "mean_basin_volumes_Å3": {"Ti": 9.5, "Mn": 15.4, "Fe": 16.1}}, "ground_state": {"method": "r²SCAN", "program": "our DFT code", "energy_above_hull_meV_per_atom": 0, "magnetic_order": "none"}, "run_times": {"this_property": ["Our DFT code, r²SCAN single point with Bader charges (12 atoms, 560 k-points): 82 s on 4 vCPUs (AMD EPYC)."]}}